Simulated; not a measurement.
{"formula": "Sc4Ir2Pd", "space_group": "R-3m", "property": "plasma frequency and Fermi velocity", "method": {"name": "r²SCAN", "program": "The DFT code and BoltzTraP2 26.3.1", "known_error": "In our tests on 28 metals, its plasma frequencies missed the measured ones by 13% in the median and were mostly too high, most of all in the magnets Fe and FeSn, at 1.7 and 2.6 times the measured."}, "notes": ["BoltzTraP2 interpolated the bands from 169 irreducible k-points. The sums over the Fermi surface are at 300 K, without spin–orbit coupling. The plasma frequency is Drude's, unscreened. All electrons are taken to have one mean free path λ, which isn't calculated. Correlations that make electrons heavier are left out."], "structure": {"cell": {"a": 4.545, "c": 22.129}, "sites": [["Sc", "6c", 0, 0, 0.1283], ["Sc", "6c", 0, 0, 0.3796], ["Ir", "6c", 0, 0, 0.2515], ["Pd", "3a", 0, 0, 0]], "relaxed_in": "r²SCAN", "starting_structure": "a calculated one from the Alexandria database"}, "values": {"plasma_frequency_eV": 4.09, "rms_fermi_velocity_1e5_m_per_s": 4.85, "resistivity_times_mean_free_path_1e-16_ohm_m2": 14.7, "lowest_plasma_frequency_eV": 4.06, "highest_plasma_frequency_eV": 4.17, "resistivity_times_mean_free_path_along_best_axis_1e-16_ohm_m2": 14.0, "resistivity_times_mean_free_path_along_worst_axis_1e-16_ohm_m2": 15.1}, "ground_state": {"method": "r²SCAN", "program": "dft", "energy_above_hull_meV_per_atom": 0, "magnetic_order": "none"}, "notes_on_the_results": {"notes": ["The plasma frequency is 4.06 eV in the ab plane and 4.17 along c, with a root mean square of 4.09. On their own k-mesh, these sums have 0.51 states per eV and atom at the Fermi level.", "The resistivity times λ is 15.1 × 10⁻¹⁶ Ω m² in the ab plane and 14.0 along c, with a harmonic mean of 14.7."]}, "run_times": {"this_property": ["r²SCAN single point with band energies, 2 runs (7 atoms, 392 k-points): 13 s (bands at 58 k-points) and 21 s (bands at 169 k-points) on 4 vCPUs (AMD EPYC).", "r²SCAN single point with band energies (7 atoms, 392 k-points, bands at 320 k-points): 12 s on 16 vCPUs (AMD EPYC).", "BoltzTraP2, band interpolation and Boltzmann transport, 2 runs (7 atoms, 4 bands): 3 s (58 irreducible k-points) and 4 s (169 irreducible k-points) on 4 vCPUs (Intel Xeon).", "Together these used 5.9 vCPU-minutes."]}}